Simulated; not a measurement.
{"formula": "Ag2Zn9Ga", "space_group": "P4/mmm", "property": "plasma frequency and Fermi velocity", "method": {"name": "r²SCAN", "program": "The DFT code and BoltzTraP2 26.3.1", "known_error": "In our tests on 28 metals, its plasma frequencies missed the measured ones by 13% in the median and were mostly too high, most of all in the magnets Fe and FeSn, at 1.7 and 2.6 times the measured."}, "notes": ["BoltzTraP2 interpolated the bands from 5000 irreducible k-points. The sums over the Fermi surface are at 300 K, without spin–orbit coupling. The plasma frequency is Drude's, unscreened. All electrons are taken to have one mean free path λ, which isn't calculated. Correlations that make electrons heavier are left out."], "structure": {"cell": {"a": 3.874, "c": 11.949}, "sites": [["Ag", "2g", 0, 0, 0.3313], ["Zn", "1c", 0.5, 0.5, 0], ["Zn", "2e", 0, 0.5, 0.5], ["Zn", "2h", 0.5, 0.5, 0.3367], ["Zn", "4i", 0, 0.5, 0.1653], ["Ga", "1a", 0, 0, 0]], "relaxed_in": "r²SCAN", "starting_structure": "a calculated one from the Alexandria database"}, "values": {"plasma_frequency_eV": 8.51, "rms_fermi_velocity_1e5_m_per_s": 11.8, "resistivity_times_mean_free_path_1e-16_ohm_m2": 8.51, "lowest_plasma_frequency_eV": 7.26, "highest_plasma_frequency_eV": 9.07, "resistivity_times_mean_free_path_along_best_axis_1e-16_ohm_m2": 7.64, "resistivity_times_mean_free_path_along_worst_axis_1e-16_ohm_m2": 11.0}, "ground_state": {"method": "r²SCAN", "program": "dft", "energy_above_hull_meV_per_atom": 64, "magnetic_order": "none"}, "notes_on_the_results": {"notes": ["The plasma frequency is 9.07 eV in the ab plane and 7.26 along c, with a root mean square of 8.51. On their own k-mesh, these sums have 0.30 states per eV and atom at the Fermi level.", "The resistivity times λ is 7.64 × 10⁻¹⁶ Ω m² in the ab plane and 11.0 along c, with a harmonic mean of 8.51."]}, "run_times": {"this_property": ["r²SCAN single point with band energies (12 atoms, 256 k-points, bands at 56 k-points): 12 s on 4 vCPUs (Intel Xeon).", "r²SCAN single point with band energies, 14 runs (12 atoms, 256 k-points): from 13 s (bands at 320 k-points) to 65 s (bands at 1,250 k-points) on 16 vCPUs, summing to 5.8 min.", "BoltzTraP2, band interpolation and Boltzmann transport, 5 runs (12 atoms, 8 bands): from 14 s (300 irreducible k-points) to 30 s (1,836 irreducible k-points) on 4 vCPUs (AMD EPYC), summing to 96 s.", "BoltzTraP2, band interpolation and Boltzmann transport (12 atoms, 8 bands, 5,000 irreducible k-points): 2.1 min on 32 vCPUs (AMD EPYC).", "Together these used 2.8 vCPU-hours."]}}